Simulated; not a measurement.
{"formula": "Zn2Si2SbAs3", "space_group": "C2", "property": "point defect", "of": {"defect": "Sb on As's site", "site": ["As", "4c", 0.2499, 0.2658, 0.7359]}, "method": {"name": "HSE06 supercell at one k-point, with the atoms held where r²SCAN left them after a search in PBEsol, and corrected for its size", "program": "VASP 6.6.1, with our DFT code for the band gap and the permittivities, and pydefect 0.10.1 for the correction"}, "notes": ["An electron that might trap itself beside it wasn't sought. Only the nearest neighbours are listed, so longer bonds may be left out."], "caution": "The crystal's structure or ground state is in some doubt; see the notes after the results.", "structure": {"cell": {"a": 12.498, "b": 5.71, "c": 5.738, "beta": 116.67}, "sites": [["Zn", "4c", 0.1306, 0, 0.8673], ["Si", "4c", 0.1291, 0.5255, 0.3906], ["Sb", "2a", 0, 0.2702, 0], ["As", "2b", 0, 0.755, 0.5], ["As", "4c", 0.2499, 0.2658, 0.7359]], "relaxed_in": "r²SCAN", "starting_structure": "a calculated one, made by putting other elements into a structure from the Materials Project or the Crystallography Open Database and relaxing it with the learned potential PET-OMat"}, "values": {"host_band_gap_eV": 1.38, "stable_charges": [0], "transition_levels": []}, "ground_state": {"method": "r²SCAN", "program": "our DFT code", "energy_above_hull_meV_per_atom": 32, "magnetic_order": "none"}, "notes_on_the_results": {"notes": ["Charges from +2 to −2 were calculated, in a supercell of 48 atoms whose images lie 10.6 Å apart. There, at one mean-value k-point, away from Γ, VASP relaxed 16 defect structures with PBEsol, and then, with r²SCAN, the best at each charge that the defect held. A relaxation stops, often at its first step in the second functional, once it is predicted to gain under 4 meV more in the first or 8 meV in the second, and that gain is counted. One that runs out of steps may have up to 50 meV left. The size correction (after Kumagai and Oba) uses a static permittivity of 13.1 to 13.9 by axis. Of two sites it is on the one that is lowest at a charge of 0, by 0.16 eV in PBEsol. Its other charges were started only there, and on another site its levels may differ.", "VASP then ran HSE06 on one of the defect's structures and on the perfect cell, with the atoms held. Those are the states that were stable in r²SCAN or might become so, and the hybrid hasn't tested any other charge. The valence-band top is the perfect cell's highest level, moved by r²SCAN's step from its k-point to the true top, and the gap of 1.4 eV is HSE06's by our DFT code. These values leave out spin–orbit coupling, which narrows the ground state's gap by 0.09 eV.", "The defect is neutral at every Fermi level, with no level found in the gap. No positive state was found to be stable in the gap. No negative state was found to be stable in the gap.", "Counting from the valence-band top, the study from r²SCAN's energies, in the same gap, has no level in the gap.", "At a charge of 0, it has 2 Si at 2.55 Å and 2 Zn at 2.60 Å, where As had 2 Si at 2.39 Å and 2 Zn at 2.48 Å.", "The remaining notes are on the crystal's structure and ground state.", "Without spin–orbit coupling, a narrow gap in r²SCAN of a compound of Sb, Te, Hg or Tl can be too wide as well as too narrow."], "on_the_method": {"known_error": "This sort of defect wasn't checked systematically, but donors' levels deeper than 0.1 eV were 0.3 eV from measured ones on average, and anion vacancies' 0.5 eV."}}, "run_times": {"this_property": ["Our DFT code, r²SCAN single point (8 atoms, 48 k-points): 6 s on 4 vCPUs (AMD EPYC 9R45).", "Our DFT code, HSE06 single point with band energies (8 atoms, 75 k-points, bands at 2 k-points): 1.7 min on 16 vCPUs (AMD EPYC).", "Our DFT code, r²SCAN single point with band energies (8 atoms, 5×5×5 k-mesh, bands at 4 k-points): 13 s on 4 vCPUs (Intel Xeon 6975P-C).", "Our DFT code, r²SCAN DFPT Γ-point phonons, permittivity and Born charges with their ground state (8 atoms, 128 k-points, 432-point k-mesh for the density and further k-points of its own for the field's response): 4.8 min on 16 vCPUs (AMD EPYC).", "pydefect, finite-size charge corrections, 12 runs: 2 to 3 s each on 4 vCPUs (AMD EPYC), summing to 33 s.", "Its runs, timed or not, include those on the perfect crystal, and the semilocal search for the defect's structures."]}}